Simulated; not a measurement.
{"formula": "Sr2(AsO4)Br", "space_group": "Pbcm", "property": "relaxed structure and formation energy", "method": {"name": "r²SCAN", "program": "dft", "known_error": "On oxides and halides in our tests, it missed measured formation enthalpies by 0.07 eV per atom and volumes by 1% on average. Its competing phases and elements may have used any of our builds. Put on one zero, their energies agreed within 0.13 meV per atom in nine of ten, but about one magnetic run in fifty ended in another state."}, "notes": ["A learned potential took the relaxation's first steps, and DFT finished it. No distortion of lower symmetry was looked for, except any that an order of spins or orbitals brings, so the crystal may be unstable against one.", "The hull is built from a list of measured and predicted phases of these elements, in the same method. Most of those were relaxed by a learned potential and then loosely by DFT, which in a few left the potential's cell as it was.", "A label such as Sr1 counts that element's sites, in the structure's order.", "Our list of phases has no other structure of this formula, so none was compared.", "The gap in r²SCAN is typically 20 to 30% too narrow, by our tests."], "structure": {"cell": {"a": 6.531, "b": 7.513, "c": 11.588}, "sites": [["Sr", "4c", 0.12, 0.25, 0], ["Sr", "4d", 0.3829, 0.53, 0.25], ["As", "4c", 0.6211, 0.25, 0], ["O", "8e", 0.2245, 0.5756, 0.0298], ["O", "8e", 0.4641, 0.2313, 0.6167], ["Br", "4d", 0.0598, 0.8726, 0.25]], "relaxed_in": "r²SCAN", "before_relaxation": {"source": "a guess, made by putting other elements into another crystal's structure, and relaxing or resizing it with learned potentials", "space_group": "Pbcm", "cell": {"a": 6.515, "b": 7.523, "c": 11.571}, "sites": [["Sr", "4c", 0.119, 0.25, 0], ["Sr", "4d", 0.383, 0.5282, 0.25], ["As", "4c", 0.6202, 0.25, 0], ["O", "8e", 0.2249, 0.5751, 0.0288], ["O", "8e", 0.4627, 0.2331, 0.6171], ["Br", "4d", 0.0606, 0.869, 0.25]]}}, "values": {"formation_energy_eV_per_atom": -2.543, "energy_above_hull_meV_per_atom": 0, "cohesive_energy_eV_per_atom": 4.94, "band_gap_eV": 4.46, "gap_is_direct": true, "least_direct_gap_eV": 4.46, "density_g_per_cm3": 4.6, "volume_Å3_per_atom": 17.77, "magnetic_order": "none", "dimensions_of_bonding": 3, "is_polar": false, "nearest_neighbours_Å": {"As–O": 1.69, "Sr–O": 2.55, "Sr–Br": 3.12}, "neighbours": {"Sr1": "6 O (2 at 2.56 and 4 at 2.63 Å) and 2 Br at 3.26 Å", "Sr2": "6 O (2 at 2.55, 2 at 2.57 and 2 at 2.77 Å) and 3 Br (1 at 3.12, 1 at 3.33 and 1 at 3.83 Å)", "As": "4 O (2 at 1.69 and 2 at 1.70 Å) [AsO₄ tetrahedron, angles 105 to 117°]", "O1": "1 As at 1.69 Å and 3 Sr (1 at 2.56, 1 at 2.63 and 1 at 2.77 Å)", "O2": "1 As at 1.70 Å and 3 Sr (1 at 2.55, 1 at 2.57 and 1 at 2.63 Å)", "Br": "5 Sr (4 at 3.12 to 3.33 and 1 at 3.83 Å)"}, "shortest_distances_of_other_pairs_Å": {"Sr–As": 3.26, "Sr–Sr": 3.97}, "lowest_mixture_of_other_formulas": [{"formula": "Sr5(AsO4)3Br", "space_group": "P6_3/m", "share_of_atoms": 0.875, "formation_energy_eV_per_atom": -2.537, "structure_is_by_analogy": true}, {"formula": "SrBr2", "space_group": "Pnma", "share_of_atoms": 0.125, "formation_energy_eV_per_atom": -2.42, "structure_is_from": "the Materials Project"}], "energy_above_that_mixture_meV_per_atom": -21}, "notes_on_the_results": {"notes": ["Through its 6 O and 2 Br, Sr1 shares faces with 2 Sr, edges with 4 Sr and 2 As, and corners with 6 Sr and 2 As. Through its 6 O and 3 Br, Sr2 shares faces with 4 Sr, edges with 2 Sr and 2 As, and corners with 8 Sr and 2 As. Through its 4 O, As shares edges with 4 Sr, and corners with 4 Sr.", "The formation energy is relative to fcc Sr (ferromagnetic in r²SCAN, unlike the real metal; the moments lower that metal by about 8 meV per Sr atom), black As (not its usual form), O₂ molecules and solid Br₂.", "The relaxed crystal is itself among the listed phases, one built by analogy with a form of Sr₂VO₄Br.", "No moments survive from a start with parallel spins.", "The band gap is direct, at Γ."]}, "run_times": {"relaxation_and_ground_state": ["The learned potential PET-MAD, first guess at the structure, which DFT may not use (32 atoms): 17 s on 4 vCPUs (AMD EPYC).", "r²SCAN single point (32 atoms, 18 k-points, spin-polarised): 51 s on 4 vCPUs (Intel Xeon).", "r²SCAN single point (32 atoms, 90 k-points): 22 s on 16 vCPUs (Intel Xeon).", "r²SCAN relaxation (32 atoms, 18 k-points, 4 steps): 9 s on 16 vCPUs (Intel Xeon).", "r²SCAN single point with band energies, 3 runs (32 atoms, 18 k-points): from 10 s (bands at 10 k-points) to 33 s (bands at 54 k-points) on 16 vCPUs (Intel Xeon), summing to 64 s.", "Together these used 30 vCPU-minutes."]}}